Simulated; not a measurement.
{"material": "amorphous Ta₉₂Nb₈ oxide", "nominal_atomic_percent": {"Nb": 2.29, "O": 71.43, "Ta": 26.29}, "how_its_cells_were_made": "The learned potential PET-MAD-S 1.6 cooled 6 melts of about 98 atoms (starting temperature 4200 to 4500 K) at 93 to 98 K/ps, with its pressure corrected to DFT's, to 45% of their starting temperature, and then to 300 K in a few ps. VASP, in r²SCAN+rVV10 without spin, then relaxed each glass's atoms and volume at 0 K. Springs kept the hot anions from pairing. So fast a quench leaves more disorder than a real glass has, and the composition may really crystallise or unmix.", "cell": "Number 4 of 6. One cell's values scatter about the glass's.", "atoms_in_the_cell": {"Nb": 2, "O": 70, "Ta": 26}, "structure": {"method": "A learned potential's quench, last relaxed in r²SCAN+rVV10 by our DFT code.", "cubic_cell_side_angstrom": 11.155, "positions_angstrom": {"Nb": [[4.81, 3.33, 0.96], [0.11, 10.44, 2.58]], "O": [[4.09, 1.72, 0.03], [9.57, 10.5, 1.54], [1.26, 5.18, 2.63], [8.62, 8.72, 3.55], [7.42, 11.13, 3.44], [7.14, 5.78, 8.26], [10.19, 7.31, 10.04], [2.76, 4.3, 8.77], [4.67, 5.36, 7.21], [10.86, 9.68, 8.48], [1.6, 2.53, 4.04], [8.58, 5.41, 1.94], [4.06, 2.27, 7.4], [0.04, 9.3, 3.98], [10.46, 6.98, 1.86], [5.89, 8.97, 2.36], [2.18, 5.44, 5.86], [3.37, 3.82, 2.44], [3.46, 6.11, 3.47], [10.54, 4.79, 0.27], [6.02, 4.49, 1.85], [2.33, 1.1, 9.33], [10.25, 1.02, 7.82], [1.81, 0.07, 2.99], [1.01, 9.52, 1.12], [8.89, 11.0, 9.82], [2.63, 10.32, 5.72], [2.87, 7.79, 7.09], [4.07, 7.2, 1.27], [3.87, 6.87, 9.58], [5.3, 10.75, 6.53], [4.6, 0.35, 3.86], [0.27, 4.5, 4.71], [8.09, 5.42, 10.57], [6.5, 3.15, 7.8], [0.38, 3.03, 9.21], [8.32, 2.51, 10.96], [10.58, 1.61, 0.4], [10.86, 6.84, 4.54], [5.55, 1.94, 2.09], [1.14, 6.27, 8.18], [4.34, 8.73, 4.7], [5.56, 0.62, 9.19], [1.67, 6.79, 0.61], [6.22, 6.58, 3.46], [8.92, 5.27, 4.29], [7.19, 10.99, 0.84], [7.43, 2.97, 3.51], [9.08, 3.41, 8.86], [9.77, 2.54, 5.68], [3.92, 3.66, 5.05], [8.14, 8.12, 0.86], [7.73, 0.52, 7.42], [3.75, 9.94, 0.03], [3.51, 4.59, 0.14], [10.84, 7.71, 6.81], [5.87, 3.7, 10.44], [3.08, 8.95, 2.56], [6.52, 4.75, 5.22], [1.12, 2.7, 6.8], [1.71, 8.54, 9.88], [10.34, 4.82, 7.08], [3.62, 10.12, 8.46], [8.2, 7.45, 5.88], [9.49, 9.96, 6.07], [10.5, 0.82, 3.48], [5.54, 8.16, 7.13], [10.26, 3.49, 2.67], [6.02, 2.0, 5.56], [8.12, 8.85, 8.29]], "Ta": [[10.37, 5.45, 3.03], [2.5, 8.54, 0.55], [3.19, 6.15, 8.15], [3.21, 10.35, 3.92], [9.27, 10.55, 7.9], [3.9, 0.25, 10.03], [10.22, 3.2, 10.6], [7.25, 4.89, 3.36], [0.37, 5.93, 6.23], [6.3, 1.41, 3.69], [8.78, 0.67, 0.24], [9.7, 8.4, 5.05], [9.21, 6.63, 0.45], [5.98, 1.07, 7.38], [5.34, 3.88, 6.28], [3.91, 9.33, 6.83], [2.38, 2.62, 8.2], [7.21, 7.49, 7.45], [2.36, 4.3, 4.17], [2.86, 5.64, 1.52], [7.29, 4.19, 9.38], [4.69, 7.61, 3.17], [10.42, 2.86, 7.44], [10.86, 2.52, 4.12], [7.6, 9.57, 2.11], [0.3, 7.94, 8.84]]}}, "density": {"method": "The volume that VASP's r²SCAN+rVV10 gave after the learned potential's quench.", "known_error": "It was 4% from the measured density (root mean square) in 45 oxide glasses and dense films.", "g_per_cm3": 7.19}, "thermal_conductivity": {"method": "Calculated by the harmonic theory of Allen and Feldman, in r²SCAN+rVV10 without spin, by our plane-wave PAW DFT code. That relaxed the cell's atoms again at its volume, to 0.003 eV/Å, and found its force constants by perturbation theory, at 500 eV and Γ. They were interpolated to 4×4×4 wavevectors, with the long-ranged forces of the Born charges. A mode's diffusivity sums its couplings to the others by the heat flux, and we gave that sum's delta function a Gaussian's standard deviation of 1.1 meV, which is four spacings of the lower half of the modes. The modes have Bose–Einstein statistics, and the structure is frozen at every temperature. Anharmonicity, the long free paths of sound waves, any electrons' heat and a film's interfaces are left out.", "known_error": "It usually reads low, and it failed its check on films. For about 55 bulk oxide glasses at room temperature, it gave a median 0.8 of the measured value, and 0.65 to 1.1 for eight in ten. About a quarter of those were measured as diffusivities, which we multiplied by our own heat capacities. For 19 oxide and nitride films the median was 0.8 too, but that range was 0.5 to 1.6, and it predicted the changes between one laboratory's films no better than assuming none. In–Zn and In–Ga–Zn oxides read 0.45 to 0.75, and no oxide of Hf or Zr could be checked. Other temperatures are nearly unchecked, and the cold values can be much lower still, as Si₃N₄'s was at 100 K.", "at_300_k_w_per_m_k": 0.664, "along_x_y_and_z_at_300_k_w_per_m_k": [0.595, 0.717, 0.679], "by_temperature_w_per_m_k": {"100 K": 0.362, "150 K": 0.478, "200 K": 0.559, "250 K": 0.619, "300 K": 0.664, "400 K": 0.723, "500 K": 0.759, "600 K": 0.781}}, "dielectric_response": {"method": "Perturbation theory in r²SCAN+rVV10 by our DFT code, on a shifted 2×2×2 mesh, with the ions' part from the harmonic modes at Γ. One soft mode can dominate that part in a cell.", "known_error": "These weren't themselves checked against measurements. In 356 oxide cells both constants were a median 2% above those of a method in VASP, whose static constant erred by about 25% against measured oxides. That one was 1.6 to 1.8 times too high for five of nine films with much La or Zr, and only 0.4 to 0.6 of the four highest measured constants, those of Nb₂O₅, SrTa₂O₆, LaLuO₃ and a bismuth borate.", "electronic_dielectric_constant": 4.28, "static_dielectric_constant": 19.5, "mean_born_charges_e": {"Nb": 6.94, "O": -2.51, "Ta": 6.21}}, "run_times": ["r²SCAN+rVV10 relaxation, perturbation theory with a field and Allen–Feldman sums in our DFT code (98 atoms): 604 s on 16 vCPUs (AMD EPYC)."]}